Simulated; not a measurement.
{"formula": "Ge2P2Se6", "space_group": "Pc", "property": "one free layer's structure and bands, and the energy to peel it off the crystal", "method": {"name": "r²SCAN+rVV10, with HSE06 for the gap that is marked so", "program": "dft", "known_error": "In our tests its exfoliation energies lay within the wide scatter of measurements for three crystals and 35% under the one measurement for a fourth, the gaps of 11 monolayers were on average a fifth narrower than tunnelling spectra give on a substrate (which itself narrows them), and the ionisation energies of three dichalcogenides were within 0.15 eV of the usual values on a substrate, so that with the narrow gaps their affinities came out 0.4 to 0.6 eV too large, while wide-gap BN's ionisation energy was 1.5 eV too small. Those tests were all without HSE06."}, "notes": ["Here k is in the reciprocal vectors of the layer's cell.", "The layer's values leave out spin–orbit coupling.", "The layer was relaxed with about 14 Å of vacuum between its images, keeping its symmetry, and wasn't tested for distortions or unstable vibrations. Its cell is converged to about 0.3% by its stress, with any steps made between relaxations in fixed cells.", "The space group and the ground state are the bulk crystal's, as are the sizes of the errors in the later notes, though their warnings about the method hold for the layer too.", "The remaining notes are on the crystal's structure and ground state.", "The gap in r²SCAN+rVV10 is typically 20 to 30% too narrow, by our tests."], "caution": "Some of these results are doubtful; see the notes after them.", "values": {"exfoliation_energy_meV_per_Å2": 24.1, "exfoliation_energy_meV_per_atom": 80, "layer_band_gap_eV": 2.06, "layer_gap_is_direct": null, "layer_least_direct_gap_eV": 2.1, "layer_least_direct_gap_at": "k = (0.5, −0.5)", "layer_band_gap_hse06_eV": 2.53, "layer_ionisation_energy_eV": 5.77, "layer_electron_affinity_eV": 3.71, "layer_magnetic_order": "none", "layer_thickness_between_outermost_nuclei_Å": 8.44, "layer_strain_when_freed_percent": {"least": -0.6, "greatest": 1.3}, "layer_spacing_in_the_crystal_Å": 7.7, "shortest_contact_between_layers_Å": 3.29}, "structure": {"free_layer": {"layer_group_in_its_standard_setting": "p11a", "cell": {"a": 6.762, "b": 9.871, "gamma": 91.21}, "columns": ["element", "x", "y", "height_Å"], "atoms": [["Ge", 0.0152, 0.4615, -2.668], ["Ge", 0.0041, 0.0053, -0.756], ["Ge", 0.5041, 0.5052, 0.756], ["Ge", 0.5151, 0.9615, 2.668], ["P", 0.5147, 0.3705, -2.736], ["P", 0.392, 0.2384, -1.092], ["P", 0.892, 0.7384, 1.092], ["P", 0.0147, 0.8705, 2.736], ["Se", 0.279, 0.3635, -4.222], ["Se", 0.782, 0.2774, -3.537], ["Se", 0.3557, 0.0336, -1.835], ["Se", 0.5721, 0.5672, -1.746], ["Se", 0.106, 0.7575, -0.535], ["Se", 0.1207, 0.3404, -0.476], ["Se", 0.6207, 0.8404, 0.476], ["Se", 0.606, 0.2575, 0.535], ["Se", 0.0721, 0.0672, 1.746], ["Se", 0.8557, 0.5336, 1.835], ["Se", 0.282, 0.7774, 3.537], ["Se", 0.779, 0.8635, 4.222]], "relaxed_in": "r²SCAN+rVV10"}, "bulk_crystal": {"cell": {"a": 6.723, "b": 7.695, "c": 11.939, "beta": 124.42}, "sites": [["Ge", "2a", 0, 0.1015, 0], ["Ge", "2a", 0.4909, 0.3545, 0.468], ["P", "2a", 0.6418, 0.1417, 0.2378], ["P", "2a", 0.9008, 0.3528, 0.3671], ["Se", "2a", 0.072, 0.4522, 0.2679], ["Se", "2a", 0.1574, 0.2247, 0.5624], ["Se", "2a", 0.3938, 0.249, 0.0358], ["Se", "2a", 0.4858, 0.0611, 0.3497], ["Se", "2a", 0.6631, 0.4502, 0.8634], ["Se", "2a", 0.8704, 0.0721, 0.7528]], "relaxed_in": "r²SCAN+rVV10", "starting_structure": "a guess, made by putting other elements into another crystal's structure, and relaxing or resizing it with learned potentials"}}, "ground_state": {"method": "r²SCAN+rVV10", "program": "dft", "energy_above_hull_meV_per_atom": 50, "magnetic_order": "none"}, "notes_on_the_results": {"notes": ["The layer's gap comes out indirect, with its valence top at a point near k = (0.41, 0.02) and its conduction bottom at k = (0.5, −0.5), but by under 0.1 eV, too little for the method to settle.", "In HSE06, by the DFT code, at the same positions and without spin–orbit coupling, the layer's gap is 2.53 eV, direct or nearly so. The crystal's gap in HSE06 is 2.19 eV.", "The shortest contact between the crystal's layers is Ge–Se, which may be partly a chemical bond, unlike those in the van der Waals crystals of our tests."]}, "run_times": {"this_property": ["r²SCAN+rVV10 single point, 5 runs (20 atoms): from 14 s (12 k-points, cell with vacuum) to 18 s (48 k-points) on 16 vCPUs (AMD EPYC), summing to 79 s.", "r²SCAN+rVV10 relaxation in a fixed cell, 5 runs (20 atoms, 12 k-points, cell with vacuum): from 27 s (5 steps) to 35 s (6 steps) on 16 vCPUs (AMD EPYC), summing to 2.5 min.", "r²SCAN+rVV10 single point with band energies, 3 runs (20 atoms, 12 k-points, cell with vacuum): from 23 s (bands at 11 k-points) to 69 s (bands at 41 k-points) on 16 vCPUs (AMD EPYC), summing to 2.1 min.", "HSE06 single point with band energies, 2 runs (20 atoms): 45 s (24 k-points, bands at 4 k-points) and 69 s (4 k-points, bands at 3 k-points, cell with vacuum) on 32 vCPUs (AMD EPYC).", "Together these used 2.6 vCPU-hours."]}}